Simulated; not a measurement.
{"formula": "K2Na3P3O10", "space_group": "C2/c", "property": "infrared spectrum", "method": {"name": "r²SCAN, from the harmonic vibrations at Γ and the Born charges", "program": "dft", "known_error": "In our tests of r²SCAN on 200 measured infrared and Raman lines of 41 crystals, half of the frequencies were within 1.6% and nine in ten within 7%, soft ones worst, but no intensity was compared with a measurement."}, "notes": ["By symmetry, the optical modes are 25Ag + 26Bg, seen in Raman spectra alone; and 27Au + 27Bu, seen in infrared spectra alone.", "Only a few kinds of bond are examined in naming a mode's motion, so it may also stretch others.", "The lines are at their harmonic, transverse frequencies. Stability away from Γ wasn't calculated. Intensities are areas, averaged over directions and for a mole of the formula as it's written. A relative one has the largest as 100, and is null where symmetry forbids the line. Brackets give the direction of the field that is absorbed. Only the main shares of the kinetic energy are given.", "The remaining notes are on the crystal's structure and ground state.", "The gap in r²SCAN is typically 20 to 30% too narrow, by our tests."], "caution": "Some of these results are doubtful; see the notes after them.", "values": {"infrared_active_lines": 54, "strongest_line_cm-1": 878, "its_intensity_km_per_mol": 1533, "total_intensity_km_per_mol": 7999, "highest_polar_longitudinal_frequency_cm-1": 1240, "lines": [{"frequency_cm-1": 35, "symmetry": "Bu (⊥ b)", "relative_intensity": 0, "raman_active": false, "kinetic_energy": "O 40%, K 24%, Na 18%", "motion": "turns P₃O₁₀ groups"}, {"frequency_cm-1": 40, "symmetry": "Au (∥ b)", "relative_intensity": 0, "raman_active": false, "kinetic_energy": "O 42%, K 25%, P 19%", "motion": "turns P₃O₁₀ groups"}, {"frequency_cm-1": 45, "symmetry": "Bg", "relative_intensity": null, "raman_active": true, "kinetic_energy": "O 42%, K 21%, P 20%"}, {"frequency_cm-1": 50, "symmetry": "Ag", "relative_intensity": null, "raman_active": true, "kinetic_energy": "O 42%, K 24%, P 18%"}, {"frequency_cm-1": 56, "symmetry": "Ag", "relative_intensity": null, "raman_active": true, "kinetic_energy": "O 47%, P 22%, K 20%"}, {"frequency_cm-1": 58, "symmetry": "Bg", "relative_intensity": null, "raman_active": true, "kinetic_energy": "O 42%, K 26%, P 19%"}, {"frequency_cm-1": 74, "symmetry": "Bg", "relative_intensity": null, "raman_active": true, "kinetic_energy": "O 74%, P 18%", "motion": "bends P₃O₁₀ groups"}, {"frequency_cm-1": 87, "symmetry": "Bu (⊥ b)", "relative_intensity": 4, "raman_active": false, "kinetic_energy": "O 53%, K 32%", "motion": "bends P₃O₁₀ groups"}, {"frequency_cm-1": 87, "symmetry": "Ag", "relative_intensity": null, "raman_active": true, "kinetic_energy": "K 70%, O 22%"}, {"frequency_cm-1": 89, "symmetry": "Bg", "relative_intensity": null, "raman_active": true, "kinetic_energy": "K 71%"}, {"frequency_cm-1": 92, "symmetry": "Bu (⊥ b)", "relative_intensity": 4, "raman_active": false, "kinetic_energy": "K 49%, O 36%"}, {"frequency_cm-1": 97, "symmetry": "Bg", "relative_intensity": null, "raman_active": true, "kinetic_energy": "O 41%, K 20%, P 20%"}, {"frequency_cm-1": 97, "symmetry": "Au (∥ b)", "relative_intensity": 0, "raman_active": false, "kinetic_energy": "K 90%"}, {"frequency_cm-1": 100, "symmetry": "Ag", "relative_intensity": null, "raman_active": true, "kinetic_energy": "O 45%, K 31%"}, {"frequency_cm-1": 106, "symmetry": "Au (∥ b)", "relative_intensity": 0, "raman_active": false, "kinetic_energy": "Na 46%, O 38%"}, {"frequency_cm-1": 119, "symmetry": "Au (∥ b)", "relative_intensity": 0, "raman_active": false, "kinetic_energy": "O 59%, Na 18%, K 16%", "motion": "bends P₃O₁₀ groups"}, {"frequency_cm-1": 122, "symmetry": "Bu (⊥ b)", "relative_intensity": 2, "raman_active": false, "kinetic_energy": "Na 48%, O 40%"}, {"frequency_cm-1": 124, "symmetry": "Ag", "relative_intensity": null, "raman_active": true, "kinetic_energy": "O 46%, Na 43%"}, {"frequency_cm-1": 127, "symmetry": "Bg", "relative_intensity": null, "raman_active": true, "kinetic_energy": "O 58%, Na 26%"}, {"frequency_cm-1": 138, "symmetry": "Bu (⊥ b)", "relative_intensity": 4, "raman_active": false, "kinetic_energy": "Na 48%, O 43%"}, {"frequency_cm-1": 141, "symmetry": "Au (∥ b)", "relative_intensity": 0, "raman_active": false, "kinetic_energy": "O 65%, Na 26%", "motion": "bends P₃O₁₀ groups"}, {"frequency_cm-1": 143, "symmetry": "Ag", "relative_intensity": null, "raman_active": true, "kinetic_energy": "O 76%, Na 20%", "motion": "bends P₃O₁₀ groups"}, {"frequency_cm-1": 146, "symmetry": "Bg", "relative_intensity": null, "raman_active": true, "kinetic_energy": "O 94%", "motion": "bends P₃O₁₀ groups"}, {"frequency_cm-1": 147, "symmetry": "Bg", "relative_intensity": null, "raman_active": true, "kinetic_energy": "Na 52%, O 37%"}, {"frequency_cm-1": 148, "symmetry": "Ag", "relative_intensity": null, "raman_active": true, "kinetic_energy": "O 79%", "motion": "bends P₃O₁₀ groups"}, {"frequency_cm-1": 151, "symmetry": "Bu (⊥ b)", "relative_intensity": 0, "raman_active": false, "kinetic_energy": "O 90%"}, {"frequency_cm-1": 154, "symmetry": "Au (∥ b)", "relative_intensity": 1, "raman_active": false, "kinetic_energy": "Na 73%"}, {"frequency_cm-1": 155, "symmetry": "Au (∥ b)", "relative_intensity": 0, "raman_active": false, "kinetic_energy": "O 87%", "motion": "bends P₃O₁₀ groups"}, {"frequency_cm-1": 161, "symmetry": "Bu (⊥ b)", "relative_intensity": 5, "raman_active": false, "kinetic_energy": "Na 47%, K 31%, O 16%"}, {"frequency_cm-1": 166, "symmetry": "Ag", "relative_intensity": null, "raman_active": true, "kinetic_energy": "K 46%, Na 38%"}, {"frequency_cm-1": 168, "symmetry": "Au (∥ b)", "relative_intensity": 1, "raman_active": false, "kinetic_energy": "K 49%, O 31%"}, {"frequency_cm-1": 169, "symmetry": "Bg", "relative_intensity": null, "raman_active": true, "kinetic_energy": "K 63%, O 21%"}, {"frequency_cm-1": 170, "symmetry": "Bu (⊥ b)", "relative_intensity": 8, "raman_active": false, "kinetic_energy": "K 35%, Na 34%, O 25%"}, {"frequency_cm-1": 175, "symmetry": "Ag", "relative_intensity": null, "raman_active": true, "kinetic_energy": "Na 52%, K 28%, O 15%"}, {"frequency_cm-1": 177, "symmetry": "Au (∥ b)", "relative_intensity": 0, "raman_active": false, "kinetic_energy": "Na 46%, K 29%, O 22%"}, {"frequency_cm-1": 178, "symmetry": "Bu (⊥ b)", "relative_intensity": 0, "raman_active": false, "kinetic_energy": "K 64%, O 22%"}, {"frequency_cm-1": 179, "symmetry": "Bg", "relative_intensity": null, "raman_active": true, "kinetic_energy": "Na 46%, O 22%, K 21%"}, {"frequency_cm-1": 182, "symmetry": "Bg", "relative_intensity": null, "raman_active": true, "kinetic_energy": "K 52%, Na 31%"}, {"frequency_cm-1": 182, "symmetry": "Ag", "relative_intensity": null, "raman_active": true, "kinetic_energy": "K 56%, O 26%"}, {"frequency_cm-1": 182, "symmetry": "Au (∥ b)", "relative_intensity": 7, "raman_active": false, "kinetic_energy": "Na 43%, K 33%, O 16%"}, {"frequency_cm-1": 199, "symmetry": "Bu (⊥ b)", "relative_intensity": 0, "raman_active": false, "kinetic_energy": "Na 81%"}, {"frequency_cm-1": 201, "symmetry": "Bu (⊥ b)", "relative_intensity": 1, "raman_active": false, "kinetic_energy": "O 66%, Na 27%", "motion": "bends P₃O₁₀ groups"}, {"frequency_cm-1": 203, "symmetry": "Ag", "relative_intensity": null, "raman_active": true, "kinetic_energy": "Na 71%, O 20%"}, {"frequency_cm-1": 206, "symmetry": "Au (∥ b)", "relative_intensity": 1, "raman_active": false, "kinetic_energy": "Na 80%"}, {"frequency_cm-1": 211, "symmetry": "Bg", "relative_intensity": null, "raman_active": true, "kinetic_energy": "O 76%", "motion": "bends P₃O₁₀ groups"}, {"frequency_cm-1": 213, "symmetry": "Bu (⊥ b)", "relative_intensity": 8, "raman_active": false, "kinetic_energy": "Na 82%"}, {"frequency_cm-1": 216, "symmetry": "Au (∥ b)", "relative_intensity": 13, "raman_active": false, "kinetic_energy": "Na 81%"}, {"frequency_cm-1": 221, "symmetry": "Bu (⊥ b)", "relative_intensity": 9, "raman_active": false, "kinetic_energy": "Na 75%, O 20%"}, {"frequency_cm-1": 222, "symmetry": "Bg", "relative_intensity": null, "raman_active": true, "kinetic_energy": "Na 61%, O 31%"}, {"frequency_cm-1": 222, "symmetry": "Au (∥ b)", "relative_intensity": 2, "raman_active": false, "kinetic_energy": "Na 75%, O 16%"}, {"frequency_cm-1": 244, "symmetry": "Ag", "relative_intensity": null, "raman_active": true, "kinetic_energy": "O 56%, P 31%", "motion": "bends P₃O₁₀ groups"}, {"frequency_cm-1": 254, "symmetry": "Bu (⊥ b)", "relative_intensity": 6, "raman_active": false, "kinetic_energy": "Na 75%, O 23%"}, {"frequency_cm-1": 283, "symmetry": "Au (∥ b)", "relative_intensity": 0, "raman_active": false, "kinetic_energy": "Na 46%, O 37%"}, {"frequency_cm-1": 290, "symmetry": "Ag", "relative_intensity": null, "raman_active": true, "kinetic_energy": "O 92%", "motion": "bends P₃O₁₀ groups"}, {"frequency_cm-1": 293, "symmetry": "Au (∥ b)", "relative_intensity": 0, "raman_active": false, "kinetic_energy": "O 83%", "motion": "bends P₃O₁₀ groups"}, {"frequency_cm-1": 332, "symmetry": "Bg", "relative_intensity": null, "raman_active": true, "kinetic_energy": "O 88%", "motion": "bends P₃O₁₀ groups"}, {"frequency_cm-1": 337, "symmetry": "Bu (⊥ b)", "relative_intensity": 0, "raman_active": false, "kinetic_energy": "O 85%", "motion": "bends P₃O₁₀ groups"}, {"frequency_cm-1": 339, "symmetry": "Ag", "relative_intensity": null, "raman_active": true, "kinetic_energy": "O 88%", "motion": "bends P₃O₁₀ groups"}, {"frequency_cm-1": 341, "symmetry": "Au (∥ b)", "relative_intensity": 0, "raman_active": false, "kinetic_energy": "O 85%", "motion": "bends P₃O₁₀ groups"}, {"frequency_cm-1": 342, "symmetry": "Bu (⊥ b)", "relative_intensity": 1, "raman_active": false, "kinetic_energy": "O 86%", "motion": "bends P₃O₁₀ groups"}, {"frequency_cm-1": 345, "symmetry": "Bg", "relative_intensity": null, "raman_active": true, "kinetic_energy": "O 87%", "motion": "bends P₃O₁₀ groups"}, {"frequency_cm-1": 418, "symmetry": "Au (∥ b)", "relative_intensity": 0, "raman_active": false, "kinetic_energy": "O 98%", "motion": "bends P₃O₁₀ groups"}, {"frequency_cm-1": 421, "symmetry": "Ag", "relative_intensity": null, "raman_active": true, "kinetic_energy": "O 99%", "motion": "bends P₃O₁₀ groups"}, {"frequency_cm-1": 467, "symmetry": "Au (∥ b)", "relative_intensity": 5, "raman_active": false, "kinetic_energy": "O 92%", "motion": "bends P₃O₁₀ groups"}, {"frequency_cm-1": 469, "symmetry": "Ag", "relative_intensity": null, "raman_active": true, "kinetic_energy": "O 93%", "motion": "bends P₃O₁₀ groups"}, {"frequency_cm-1": 471, "symmetry": "Bu (⊥ b)", "relative_intensity": 16, "raman_active": false, "kinetic_energy": "O 79%, P 20%", "motion": "bends P₃O₁₀ groups"}, {"frequency_cm-1": 478, "symmetry": "Bg", "relative_intensity": null, "raman_active": true, "kinetic_energy": "O 86%", "motion": "bends P₃O₁₀ groups"}, {"frequency_cm-1": 484, "symmetry": "Bu (⊥ b)", "relative_intensity": 12, "raman_active": false, "kinetic_energy": "O 79%, P 20%", "motion": "bends P₃O₁₀ groups"}, {"frequency_cm-1": 490, "symmetry": "Bg", "relative_intensity": null, "raman_active": true, "kinetic_energy": "O 82%, P 18%", "motion": "bends P₃O₁₀ groups"}, {"frequency_cm-1": 494, "symmetry": "Bu (⊥ b)", "relative_intensity": 24, "raman_active": false, "kinetic_energy": "O 68%, P 32%", "motion": "bends P₃O₁₀ groups"}, {"frequency_cm-1": 522, "symmetry": "Au (∥ b)", "relative_intensity": 1, "raman_active": false, "kinetic_energy": "O 69%, P 30%", "motion": "bends P₃O₁₀ groups"}, {"frequency_cm-1": 525, "symmetry": "Ag", "relative_intensity": null, "raman_active": true, "kinetic_energy": "O 70%, P 29%", "motion": "bends P₃O₁₀ groups"}, {"frequency_cm-1": 528, "symmetry": "Bg", "relative_intensity": null, "raman_active": true, "kinetic_energy": "O 77%, P 22%", "motion": "bends P₃O₁₀ groups"}, {"frequency_cm-1": 540, "symmetry": "Au (∥ b)", "relative_intensity": 0, "raman_active": false, "kinetic_energy": "O 77%, P 22%", "motion": "bends P₃O₁₀ groups"}, {"frequency_cm-1": 541, "symmetry": "Ag", "relative_intensity": null, "raman_active": true, "kinetic_energy": "O 78%, P 22%", "motion": "bends P₃O₁₀ groups"}, {"frequency_cm-1": 553, "symmetry": "Bu (⊥ b)", "relative_intensity": 12, "raman_active": false, "kinetic_energy": "O 77%, P 22%", "motion": "bends P₃O₁₀ groups"}, {"frequency_cm-1": 558, "symmetry": "Bg", "relative_intensity": null, "raman_active": true, "kinetic_energy": "O 77%, P 22%", "motion": "bends P₃O₁₀ groups"}, {"frequency_cm-1": 590, "symmetry": "Ag", "relative_intensity": null, "raman_active": true, "kinetic_energy": "O 68%, P 31%", "motion": "bends P₃O₁₀ groups"}, {"frequency_cm-1": 594, "symmetry": "Au (∥ b)", "relative_intensity": 1, "raman_active": false, "kinetic_energy": "O 69%, P 30%", "motion": "bends P₃O₁₀ groups"}, {"frequency_cm-1": 606, "symmetry": "Bu (⊥ b)", "relative_intensity": 5, "raman_active": false, "kinetic_energy": "O 81%, P 18%", "motion": "bends P₃O₁₀ groups"}, {"frequency_cm-1": 611, "symmetry": "Bg", "relative_intensity": null, "raman_active": true, "kinetic_energy": "O 77%, P 22%", "motion": "bends P₃O₁₀ groups"}, {"frequency_cm-1": 702, "symmetry": "Bu (⊥ b)", "relative_intensity": 27, "raman_active": false, "kinetic_energy": "P 63%, O 36%", "motion": "stretches P–O"}, {"frequency_cm-1": 722, "symmetry": "Bg", "relative_intensity": null, "raman_active": true, "kinetic_energy": "P 62%, O 38%", "motion": "stretches P–O"}, {"frequency_cm-1": 743, "symmetry": "Ag", "relative_intensity": null, "raman_active": true, "kinetic_energy": "O 68%, P 32%", "motion": "stretches P–O symmetrically"}, {"frequency_cm-1": 744, "symmetry": "Au (∥ b)", "relative_intensity": 9, "raman_active": false, "kinetic_energy": "O 68%, P 32%", "motion": "stretches P–O symmetrically"}, {"frequency_cm-1": 878, "symmetry": "Bu (⊥ b)", "relative_intensity": 100, "raman_active": false, "kinetic_energy": "O 76%, P 24%", "motion": "stretches P–O antisymmetrically"}, {"frequency_cm-1": 966, "symmetry": "Bg", "relative_intensity": null, "raman_active": true, "kinetic_energy": "O 70%, P 30%", "motion": "stretches P–O antisymmetrically"}, {"frequency_cm-1": 984, "symmetry": "Ag", "relative_intensity": null, "raman_active": true, "kinetic_energy": "O 90%", "motion": "stretches P–O"}, {"frequency_cm-1": 984, "symmetry": "Au (∥ b)", "relative_intensity": 3, "raman_active": false, "kinetic_energy": "O 90%", "motion": "stretches P–O"}, {"frequency_cm-1": 1007, "symmetry": "Au (∥ b)", "relative_intensity": 0, "raman_active": false, "kinetic_energy": "O 87%", "motion": "stretches P–O symmetrically"}, {"frequency_cm-1": 1007, "symmetry": "Ag", "relative_intensity": null, "raman_active": true, "kinetic_energy": "O 87%", "motion": "stretches P–O symmetrically"}, {"frequency_cm-1": 1021, "symmetry": "Bu (⊥ b)", "relative_intensity": 0, "raman_active": false, "kinetic_energy": "O 88%", "motion": "stretches P–O"}, {"frequency_cm-1": 1022, "symmetry": "Bg", "relative_intensity": null, "raman_active": true, "kinetic_energy": "O 88%", "motion": "stretches P–O"}, {"frequency_cm-1": 1084, "symmetry": "Ag", "relative_intensity": null, "raman_active": true, "kinetic_energy": "O 70%, P 30%", "motion": "stretches P–O symmetrically"}, {"frequency_cm-1": 1084, "symmetry": "Au (∥ b)", "relative_intensity": 17, "raman_active": false, "kinetic_energy": "O 70%, P 30%", "motion": "stretches P–O symmetrically"}, {"frequency_cm-1": 1136, "symmetry": "Bg", "relative_intensity": null, "raman_active": true, "kinetic_energy": "O 56%, P 44%", "motion": "stretches P–O antisymmetrically"}, {"frequency_cm-1": 1136, "symmetry": "Ag", "relative_intensity": null, "raman_active": true, "kinetic_energy": "O 55%, P 45%", "motion": "stretches P–O antisymmetrically"}, {"frequency_cm-1": 1141, "symmetry": "Bu (⊥ b)", "relative_intensity": 68, "raman_active": false, "kinetic_energy": "O 56%, P 44%", "motion": "stretches P–O antisymmetrically"}, {"frequency_cm-1": 1142, "symmetry": "Au (∥ b)", "relative_intensity": 3, "raman_active": false, "kinetic_energy": "O 56%, P 44%", "motion": "stretches P–O antisymmetrically"}, {"frequency_cm-1": 1144, "symmetry": "Bg", "relative_intensity": null, "raman_active": true, "kinetic_energy": "O 55%, P 45%", "motion": "stretches P–O antisymmetrically"}, {"frequency_cm-1": 1144, "symmetry": "Ag", "relative_intensity": null, "raman_active": true, "kinetic_energy": "O 55%, P 45%", "motion": "stretches P–O antisymmetrically"}, {"frequency_cm-1": 1149, "symmetry": "Bu (⊥ b)", "relative_intensity": 4, "raman_active": false, "kinetic_energy": "O 55%, P 45%", "motion": "stretches P–O antisymmetrically"}, {"frequency_cm-1": 1152, "symmetry": "Au (∥ b)", "relative_intensity": 83, "raman_active": false, "kinetic_energy": "O 55%, P 45%", "motion": "stretches P–O antisymmetrically"}, {"frequency_cm-1": 1193, "symmetry": "Bu (⊥ b)", "relative_intensity": 48, "raman_active": false, "kinetic_energy": "O 54%, P 46%", "motion": "stretches P–O antisymmetrically"}, {"frequency_cm-1": 1197, "symmetry": "Bg", "relative_intensity": null, "raman_active": true, "kinetic_energy": "O 54%, P 46%", "motion": "stretches P–O antisymmetrically"}]}, "structure": {"cell": {"a": 9.813, "b": 5.587, "c": 18.608, "beta": 96.16}, "sites": [["K", "8f", 0.0946, 0.2235, 0.5774], ["Na", "4c", 0.25, 0.25, 0], ["Na", "8f", 0.2193, 0.1885, 0.8297], ["P", "4e", 0, 0.4044, 0.25], ["P", "8f", 0.0677, 0.2743, 0.399], ["O", "8f", 0.0457, 0.211, 0.3116], ["O", "8f", 0.0749, 0.2817, 0.0768], ["O", "8f", 0.1218, 0.4562, 0.7308], ["O", "8f", 0.1429, 0.4888, 0.9054], ["O", "8f", 0.1516, 0.062, 0.4288]], "relaxed_in": "r²SCAN", "starting_structure": "a measured one from the Crystallography Open Database"}, "ground_state": {"method": "r²SCAN", "program": "dft", "energy_above_hull_meV_per_atom": 0, "magnetic_order": "none"}, "notes_on_the_results": {"notes": ["The second strongest line, at 1152 cm⁻¹, is 83% as strong as the strongest, so a small error could make them change places.", "The Born charges, as means over directions and each element's atoms, are 1.16 for K, 1.13 for Na, 3.05 for P and −1.49 for O. A line's dipole needn't follow from the mean Born charges, since their principal values run from 2.68 to 3.85 for P and from −3.01 to −0.84 for O."]}, "run_times": {"this_property": ["r²SCAN DFPT Γ-point phonons, permittivity and Born charges with their ground state (36 atoms, 24 k-points, further k-points of its own for the field's response): 3.3 min on 16 vCPUs (Intel Xeon)."]}}